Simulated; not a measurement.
{"formula": "AgZn3(CO3)4", "space_group": "C2", "property": "infrared spectrum", "method": {"name": "r²SCAN, from the harmonic vibrations at Γ and the Born charges, with those charges from Berry phases, and with the electronic permittivity in HSE06", "program": "dft", "known_error": "In our tests of r²SCAN on 200 measured infrared and Raman lines of 41 crystals, half of the frequencies were within 1.6% and nine in ten within 7%, soft ones worst, but no intensity was compared with a measurement; none of those tests was on a magnet."}, "notes": ["In our tests HSE06's electronic permittivity was 5% below the measured one in MnO, and 7 to 25% below PBEsol+U's in four oxides.", "By symmetry, the optical modes are 26A + 31B, seen in both Raman and infrared spectra.", "Only a few kinds of bond are examined in naming a mode's motion, so it may also stretch others.", "The lines are at their harmonic, transverse frequencies. Stability away from Γ wasn't calculated. Intensities are areas, averaged over directions and for a mole of the formula as it's written. A relative one has the largest as 100. Brackets give the direction of the field that is absorbed. Only the main shares of the kinetic energy are given.", "The remaining notes are on the crystal's structure and ground state.", "r²SCAN can choose the wrong magnetic order, or give one to a crystal that really has none."], "caution": "Some of these results are doubtful; see the notes after them.", "values": {"infrared_active_lines": 57, "strongest_line_cm-1": 1370, "its_intensity_km_per_mol": 3719, "total_intensity_km_per_mol": 18502, "highest_polar_longitudinal_frequency_cm-1": 1566, "lines": [{"frequency_cm-1": 75, "symmetry": "B (⊥ b)", "relative_intensity": 0, "raman_active": true, "kinetic_energy": "Ag 39%, Zn 37%, O 23%"}, {"frequency_cm-1": 90, "symmetry": "A (∥ b)", "relative_intensity": 0, "raman_active": true, "kinetic_energy": "Ag 71%, Zn 18%"}, {"frequency_cm-1": 93, "symmetry": "B (⊥ b)", "relative_intensity": 0, "raman_active": true, "kinetic_energy": "Ag 52%, Zn 24%, O 20%"}, {"frequency_cm-1": 112, "symmetry": "B (⊥ b)", "relative_intensity": 0, "raman_active": true, "kinetic_energy": "Zn 72%, O 23%"}, {"frequency_cm-1": 112, "symmetry": "A (∥ b)", "relative_intensity": 0, "raman_active": true, "kinetic_energy": "Zn 74%, O 21%"}, {"frequency_cm-1": 124, "symmetry": "A (∥ b)", "relative_intensity": 0, "raman_active": true, "kinetic_energy": "Zn 70%, O 23%"}, {"frequency_cm-1": 127, "symmetry": "B (⊥ b)", "relative_intensity": 4, "raman_active": true, "kinetic_energy": "Zn 42%, O 35%, Ag 19%"}, {"frequency_cm-1": 137, "symmetry": "B (⊥ b)", "relative_intensity": 4, "raman_active": true, "kinetic_energy": "O 72%, Zn 23%"}, {"frequency_cm-1": 150, "symmetry": "A (∥ b)", "relative_intensity": 1, "raman_active": true, "kinetic_energy": "O 84%", "motion": "turns CO₃ groups"}, {"frequency_cm-1": 151, "symmetry": "B (⊥ b)", "relative_intensity": 1, "raman_active": true, "kinetic_energy": "O 62%, Zn 27%"}, {"frequency_cm-1": 155, "symmetry": "A (∥ b)", "relative_intensity": 4, "raman_active": true, "kinetic_energy": "Zn 67%, O 23%"}, {"frequency_cm-1": 160, "symmetry": "B (⊥ b)", "relative_intensity": 0, "raman_active": true, "kinetic_energy": "Zn 66%, O 29%"}, {"frequency_cm-1": 165, "symmetry": "B (⊥ b)", "relative_intensity": 1, "raman_active": true, "kinetic_energy": "O 56%, Zn 39%"}, {"frequency_cm-1": 179, "symmetry": "A (∥ b)", "relative_intensity": 8, "raman_active": true, "kinetic_energy": "O 48%, Zn 46%"}, {"frequency_cm-1": 182, "symmetry": "B (⊥ b)", "relative_intensity": 0, "raman_active": true, "kinetic_energy": "O 84%"}, {"frequency_cm-1": 201, "symmetry": "B (⊥ b)", "relative_intensity": 0, "raman_active": true, "kinetic_energy": "O 82%"}, {"frequency_cm-1": 201, "symmetry": "A (∥ b)", "relative_intensity": 0, "raman_active": true, "kinetic_energy": "O 79%", "motion": "shifts CO₃ groups"}, {"frequency_cm-1": 204, "symmetry": "B (⊥ b)", "relative_intensity": 12, "raman_active": true, "kinetic_energy": "O 63%, Ag 22%"}, {"frequency_cm-1": 232, "symmetry": "A (∥ b)", "relative_intensity": 0, "raman_active": true, "kinetic_energy": "O 71%, Zn 22%"}, {"frequency_cm-1": 240, "symmetry": "B (⊥ b)", "relative_intensity": 7, "raman_active": true, "kinetic_energy": "O 71%"}, {"frequency_cm-1": 257, "symmetry": "A (∥ b)", "relative_intensity": 0, "raman_active": true, "kinetic_energy": "O 92%", "motion": "turns CO₃ groups"}, {"frequency_cm-1": 259, "symmetry": "B (⊥ b)", "relative_intensity": 7, "raman_active": true, "kinetic_energy": "O 89%", "motion": "turns CO₃ groups"}, {"frequency_cm-1": 273, "symmetry": "A (∥ b)", "relative_intensity": 5, "raman_active": true, "kinetic_energy": "O 83%", "motion": "turns CO₃ groups"}, {"frequency_cm-1": 282, "symmetry": "B (⊥ b)", "relative_intensity": 6, "raman_active": true, "kinetic_energy": "O 75%", "motion": "stretches Zn–O"}, {"frequency_cm-1": 308, "symmetry": "B (⊥ b)", "relative_intensity": 6, "raman_active": true, "kinetic_energy": "O 79%", "motion": "turns CO₃ groups"}, {"frequency_cm-1": 311, "symmetry": "A (∥ b)", "relative_intensity": 2, "raman_active": true, "kinetic_energy": "O 84%", "motion": "turns CO₃ groups"}, {"frequency_cm-1": 318, "symmetry": "B (⊥ b)", "relative_intensity": 11, "raman_active": true, "kinetic_energy": "O 85%", "motion": "turns CO₃ groups"}, {"frequency_cm-1": 326, "symmetry": "A (∥ b)", "relative_intensity": 0, "raman_active": true, "kinetic_energy": "O 75%", "motion": "stretches Zn–O"}, {"frequency_cm-1": 328, "symmetry": "B (⊥ b)", "relative_intensity": 0, "raman_active": true, "kinetic_energy": "O 75%", "motion": "stretches Zn–O"}, {"frequency_cm-1": 334, "symmetry": "B (⊥ b)", "relative_intensity": 3, "raman_active": true, "kinetic_energy": "O 75%", "motion": "stretches Zn–O"}, {"frequency_cm-1": 346, "symmetry": "A (∥ b)", "relative_intensity": 0, "raman_active": true, "kinetic_energy": "O 86%", "motion": "turns CO₃ groups"}, {"frequency_cm-1": 347, "symmetry": "B (⊥ b)", "relative_intensity": 0, "raman_active": true, "kinetic_energy": "O 85%", "motion": "stretches Zn–O"}, {"frequency_cm-1": 369, "symmetry": "A (∥ b)", "relative_intensity": 0, "raman_active": true, "kinetic_energy": "O 89%", "motion": "turns CO₃ groups"}, {"frequency_cm-1": 666, "symmetry": "B (⊥ b)", "relative_intensity": 0, "raman_active": true, "kinetic_energy": "O 91%", "motion": "bends CO₃ groups"}, {"frequency_cm-1": 667, "symmetry": "A (∥ b)", "relative_intensity": 0, "raman_active": true, "kinetic_energy": "O 91%", "motion": "bends CO₃ groups"}, {"frequency_cm-1": 677, "symmetry": "A (∥ b)", "relative_intensity": 0, "raman_active": true, "kinetic_energy": "O 92%", "motion": "bends CO₃ groups"}, {"frequency_cm-1": 706, "symmetry": "B (⊥ b)", "relative_intensity": 0, "raman_active": true, "kinetic_energy": "O 91%", "motion": "bends CO₃ groups"}, {"frequency_cm-1": 708, "symmetry": "A (∥ b)", "relative_intensity": 0, "raman_active": true, "kinetic_energy": "O 92%", "motion": "bends CO₃ groups"}, {"frequency_cm-1": 709, "symmetry": "B (⊥ b)", "relative_intensity": 0, "raman_active": true, "kinetic_energy": "O 92%", "motion": "bends CO₃ groups"}, {"frequency_cm-1": 725, "symmetry": "B (⊥ b)", "relative_intensity": 4, "raman_active": true, "kinetic_energy": "O 90%", "motion": "bends CO₃ groups"}, {"frequency_cm-1": 728, "symmetry": "A (∥ b)", "relative_intensity": 0, "raman_active": true, "kinetic_energy": "O 90%", "motion": "bends CO₃ groups"}, {"frequency_cm-1": 826, "symmetry": "B (⊥ b)", "relative_intensity": 7, "raman_active": true, "kinetic_energy": "C 77%, O 23%", "motion": "bends CO₃ groups"}, {"frequency_cm-1": 836, "symmetry": "B (⊥ b)", "relative_intensity": 0, "raman_active": true, "kinetic_energy": "C 76%, O 24%", "motion": "bends CO₃ groups"}, {"frequency_cm-1": 838, "symmetry": "A (∥ b)", "relative_intensity": 0, "raman_active": true, "kinetic_energy": "C 76%, O 24%", "motion": "bends CO₃ groups"}, {"frequency_cm-1": 858, "symmetry": "B (⊥ b)", "relative_intensity": 2, "raman_active": true, "kinetic_energy": "C 76%, O 24%", "motion": "bends CO₃ groups"}, {"frequency_cm-1": 1080, "symmetry": "B (⊥ b)", "relative_intensity": 4, "raman_active": true, "kinetic_energy": "O 98%", "motion": "stretches C–O symmetrically"}, {"frequency_cm-1": 1086, "symmetry": "A (∥ b)", "relative_intensity": 0, "raman_active": true, "kinetic_energy": "O 98%", "motion": "stretches C–O symmetrically"}, {"frequency_cm-1": 1097, "symmetry": "A (∥ b)", "relative_intensity": 0, "raman_active": true, "kinetic_energy": "O 100%", "motion": "stretches C–O symmetrically"}, {"frequency_cm-1": 1114, "symmetry": "A (∥ b)", "relative_intensity": 0, "raman_active": true, "kinetic_energy": "O 99%", "motion": "stretches C–O symmetrically"}, {"frequency_cm-1": 1348, "symmetry": "B (⊥ b)", "relative_intensity": 22, "raman_active": true, "kinetic_energy": "C 71%, O 29%", "motion": "stretches C–O antisymmetrically"}, {"frequency_cm-1": 1366, "symmetry": "A (∥ b)", "relative_intensity": 88, "raman_active": true, "kinetic_energy": "C 71%, O 29%", "motion": "stretches C–O antisymmetrically"}, {"frequency_cm-1": 1370, "symmetry": "B (⊥ b)", "relative_intensity": 100, "raman_active": true, "kinetic_energy": "C 73%, O 27%", "motion": "stretches C–O antisymmetrically"}, {"frequency_cm-1": 1436, "symmetry": "A (∥ b)", "relative_intensity": 42, "raman_active": true, "kinetic_energy": "C 73%, O 26%", "motion": "stretches C–O antisymmetrically"}, {"frequency_cm-1": 1436, "symmetry": "B (⊥ b)", "relative_intensity": 62, "raman_active": true, "kinetic_energy": "C 73%, O 27%", "motion": "stretches C–O antisymmetrically"}, {"frequency_cm-1": 1479, "symmetry": "B (⊥ b)", "relative_intensity": 56, "raman_active": true, "kinetic_energy": "C 71%, O 29%", "motion": "stretches C–O antisymmetrically"}, {"frequency_cm-1": 1480, "symmetry": "A (∥ b)", "relative_intensity": 18, "raman_active": true, "kinetic_energy": "C 70%, O 29%", "motion": "stretches C–O antisymmetrically"}, {"frequency_cm-1": 1507, "symmetry": "A (∥ b)", "relative_intensity": 3, "raman_active": true, "kinetic_energy": "C 72%, O 28%", "motion": "stretches C–O antisymmetrically"}]}, "structure": {"cell": {"a": 7.544, "b": 9.538, "c": 6.074, "beta": 111.56}, "sites": [["Ag", "2a", 0, 0, 0], ["Zn", "2a", 0, 0.4287, 0], ["Zn", "4c", 0.2295, 0.737, 0.5351], ["C", "2b", 0, 0.0052, 0.5], ["C", "2b", 0, 0.4671, 0.5], ["C", "4c", 0.2295, 0.6998, 0.0417], ["O", "2b", 0, 0.6017, 0.5], ["O", "2b", 0, 0.8721, 0.5], ["O", "4c", 0.0673, 0.3997, 0.3649], ["O", "4c", 0.0803, 0.0729, 0.3785], ["O", "4c", 0.1774, 0.766, 0.1881], ["O", "4c", 0.2035, 0.265, 0.0952], ["O", "4c", 0.2189, 0.5636, 0.0276]], "relaxed_in": "r²SCAN", "starting_structure": "a calculated one from the Alexandria database"}, "ground_state": {"method": "r²SCAN", "program": "dft", "energy_above_hull_meV_per_atom": 35, "magnetic_order": "antiferromagnetic", "kind_of_order_is_decided_in_this_method": false}, "notes_on_the_results": {"notes": ["The second strongest line, at 1366 cm⁻¹, is 88% as strong as the strongest, so a small error could make them change places.", "The Born charges, as means over directions and each element's atoms, are 2.47 for Ag, 2.63 for Zn, 2.33 for C and −1.64 for O. A line's dipole needn't follow from the mean Born charges, since their principal values run from 1.31 to 3.61 for Ag, from −0.04 to 5.56 for C and from −3.91 to −0.53 for O.", "The remaining notes are on the crystal's structure and ground state.", "The crystal's relaxation began in space group R32 with 20 atoms in the primitive cell, and didn't keep that symmetry.", "The magnetic order is undecided, since the states that were compared may fill their orbitals differently.", "Against the structure on which the magnetic orders were first compared, the lowest one's relaxation shifts atoms by up to 0.25 Å.", "Without a U, the gap in r²SCAN of a compound with moments on an open d shell can be several times too narrow."]}, "run_times": {"this_property": ["r²SCAN finite-difference Γ-point phonons with their ground state (40 atoms, 108 k-points, spin-polarised): 76 min on 16 vCPUs (Intel Xeon).", "r²SCAN single point with Berry-phase polarisation, 67 runs (40 atoms, 144 k-points, spin-polarised): 48 s to 4.2 min each on 16 vCPUs (Intel Xeon), summing to 2.8 h.", "HSE06 single point (40 atoms, 24 k-points, spin-polarised): 98 s on 16 vCPUs (Intel Xeon).", "HSE06 DFPT permittivity and Born charges with their ground state (40 atoms, 24 k-points, further k-points of its own for the field's response, spin-polarised): 26 min on 32 vCPUs (Intel Xeon).", "Together these used 79 vCPU-hours."]}}